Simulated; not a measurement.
{"formula": "BaYBS4", "space_group": "P2_1/m", "property": "band gap", "method": {"name": "HSE06, without phonons or spin–orbit coupling, but for the values that name the coupling", "program": "dft", "known_error": "In our tests on 150 semiconductors to which it gave 1 to 4 eV, HSE06 missed the measured gap by 0.3 eV on average, and was up to about 1 eV too narrow in ionic ones."}, "notes": ["HSE06's band edges were sought on its k-mesh, at points where the ground state's bands lie at or near their edges, and where its own levels pointed to a narrower gap. So a place that symmetry doesn't fix is usually taken from those bands, and is only rough.", "Coordinates of k are in the reciprocal axes of the conventional cell."], "structure": {"cell": {"a": 6.126, "b": 6.415, "c": 8.344, "beta": 108.53}, "sites": [["Ba", "2e", 0.2181, 0.25, 0.4262], ["Y", "2e", 0.2715, 0.25, 0.9491], ["B", "2e", 0.7096, 0.25, 0.8168], ["S", "2e", 0.8937, 0.25, 0.0534], ["S", "2e", 0.8946, 0.25, 0.6628], ["S", "4f", 0.4916, 0.5098, 0.2249]], "relaxed_in": "r²SCAN", "starting_structure": "a calculated one from the Alexandria database"}, "values": {"band_gap_eV": 2.76, "gap_type": "indirect", "valence_top_at": "Γ", "conduction_bottom_at": "near k = (0.43, 0, −0.03)", "least_direct_gap_eV": 2.97, "least_direct_gap_at": "near k = (0.33, 0, −0.06)", "band_gap_with_spin_orbit_eV": 2.76}, "ground_state": {"method": "r²SCAN", "program": "dft", "energy_above_hull_meV_per_atom": 35, "band_gap_eV": 2.23, "magnetic_order": "none"}, "notes_on_the_results": {"notes": ["Spin–orbit coupling doesn't change the gap in r²SCAN on this structure, and so is taken not to change HSE06's."]}, "run_times": {"this_property": ["HSE06 single point with band energies (14 atoms, 30 k-points, bands at 6 k-points): 21 s on 16 vCPUs (AMD EPYC).", "r²SCAN+SOC single point with band energies (14 atoms, 30 k-points, with a search for the band edges over many further k-points): 16 s on 16 vCPUs (AMD EPYC).", "Together these used 9.9 vCPU-minutes.", "Of these, the runs added for a study of the band edges with spin–orbit coupling (methods run: r²SCAN+SOC) used 4.3 vCPU-minutes.", "A calculation may also rest on runs that weren't added for it."]}}